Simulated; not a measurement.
{"formula": "CrN", "space_group": "Fm-3m", "property": "relaxed structure and ground state", "method": {"name": "SCAN", "program": "VASP 6.6.1", "in_general": "The crystal is relaxed with density functional theory in VASP, a plane-wave PAW code, using SCAN, a meta-GGA functional, with spin. DFT starts from a learned potential's guess (PET-MAD or PET-OMat) where that lies near the starting structure, and from the starting structure too where the guess goes far. A few collinear magnetic orders are tried wherever a moment survives, and the relaxation keeps the starting symmetry unless such an order lowers it. All this is at 0 K, for perfectly ordered crystals, without zero-point energy, spin–orbit coupling, a Hubbard U or long-range dispersion forces. VASP gives the energies, forces and stresses, and our own optimiser moves the atoms and the cell, with the stress corrected for the finite cutoff."}, "structure": {"cell": {"a": 4.139}, "sites": [["Cr", "4a", 0, 0, 0], ["N", "4b", 0.5, 0.5, 0.5]], "relaxed_in": "SCAN", "starting_structure": "a measured one from the Crystallography Open Database", "before_relaxation": {"space_group": "Fm-3m", "cell": {"a": 4.148}, "sites": [["Cr", "4a", 0, 0, 0], ["N", "4b", 0.5, 0.5, 0.5]]}}, "values": {"volume_Å3_per_atom": 8.86, "density_g_per_cm3": 6.18, "formation_energy_eV_per_atom": -0.931, "band_gap_eV": 0.65, "least_direct_gap_eV": 1.01, "magnetic_order": "antiferromagnetic", "net_spin_moment_μB_per_formula_unit": 0.0, "largest_atomic_spin_moment_μB": 2.3}, "measured": ["Measured at an unlisted temperature: a = 4.148 Å (Nolze et al., Mineralogical Magazine, 2006; COD 9016422). The relaxed volume is 0.7% smaller."], "notes_on_the_results": {"notes": ["Relaxed CrN: space group Fm-3m, 2 atoms in the primitive cell, 8.86 Å³ per atom, 6.18 g/cm³", "Neighbours: Cr has 6 N at 2.07 Å and 12 Cr at 2.93 Å [CrN₆ octahedron]. N has 6 Cr at 2.07 Å.", "Formation energy: −0.931 eV per atom, from antiferromagnetic bcc Cr (space group Im-3m) and N₂ molecules.", "Magnetism: antiferromagnetic, with no net moment. Spins are opposed in half of the Cr–Cr pairs at 2.93 Å and in 2/3 at 4.14 Å. The spins form (110) layers 1.5 Å apart, two up and two down. The pairs that N bridges at over 140° are Cr–N–Cr at 4.14 Å (180°), 2/3 opposed. The moments within atomic spheres, whose radii are about 0.4 of each atom's shortest bond and so grow with it, are Cr ±2.30 μB.", "This is the lowest state found from nine collinear starts. On the structure relaxed from parallel spins, rougher runs with fewer k-points give the states these energies in meV per Cr, by the share of Cr–Cr pairs that are opposed: 2/3 at 2.96 Å and 1/3 at 4.18 Å, −215; half at 2.96 Å and all at 4.18 Å, −204; 7/12 at 2.96 Å and half at 4.18 Å, −201; this order (half at 2.96 Å and 2/3 at 4.18 Å), −192; parallel, 0. With each relaxed and with the full k-points, this state lies 245 meV per Cr below parallel spins. The order that is lowest in the list ends 21 meV per Cr above this one. The list leaves out further states, from −184 up. In the list, the state at 0 is a metal.", "By our own fit to the orders' energies, the Cr–Cr pairs at 2.96 Å favour opposed spins, yet this order has half of them parallel. So a non-collinear order, which this search leaves out, is likely to be lower on the undistorted crystal, although this order's distortion can make up for that.", "This order strains the crystal by up to 1.5% and shifts atoms by up to 0.08 Å, which is averaged out in the structure above.", "Band gap (SCAN): 0.65 eV, indirect. The least direct gap is 1.01 eV. That is in the zone of the magnetic cell, which is 4 times as large as the crystal's primitive cell and folds its bands."]}, "run_times": {"this_calculation": ["VASP, SCAN single point, 16 runs: from 32 s (2 atoms, 13×13×13 k-mesh, light settings) to 13 min (8 atoms, 864 k-points, spin-polarised, light settings) on 4 vCPUs, summing to 71 min.", "VASP, SCAN single point, 2 runs (8 atoms, spin-polarised): 4.7 min (256 k-points) and 7.3 min (1,024 k-points, light settings) on 16 vCPUs.", "The learned potential PET-OMat, finite-difference Hessian to precondition DFT's relaxation, 8 runs: from 8 s (2 atoms) to 10 s (8 atoms) on 4 vCPUs (AMD EPYC), summing to 72 s.", "VASP, SCAN relaxation, 3 runs (spin-polarised): from 4.4 min (2 atoms, 18×18×18 k-mesh, 3 steps) to 5.0 min (2 atoms, 14×14×14 k-mesh, 4 steps) on 4 vCPUs, summing to 14 min.", "VASP, SCAN relaxation, 5 runs (8 atoms, spin-polarised): from 5.8 min (128 k-points, 4 steps) to 16 min (128 k-points, 6 steps) on 16 vCPUs (AMD EPYC), summing to 53 min.", "VASP, SCAN single point with band energies (8 atoms, 256 k-points, bands at 355 k-points, spin-polarised): 13 min on 16 vCPUs (AMD EPYC).", "Together these used 27 vCPU-hours."]}}